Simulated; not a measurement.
{"formula": "PtSiSb", "space_group": "Pbca", "property": "point defect", "of": {"defect": "Sn on Sb's site"}, "method": {"name": "r²SCAN supercell at one k-point, searched from several starting structures in PBEsol, corrected for its size, and set against HSE06's band edges", "program": "VASP 6.6.1, with our DFT code for the band edges and the permittivity, and pydefect 0.10.1 for the correction", "known_error": "Twenty-four acceptors' levels were 0.26 eV from measured ones on average, and mostly too deep; formation energies were 0.5 eV off for Schottky and Frenkel pairs, nearly all in halides, and a like calculation of neutral oxygen vacancies was 0.8 eV off."}, "notes": ["Charges from +1 to −1 were calculated, in a supercell of 96 atoms whose images lie 12.8 Å apart. There, at one mean-value k-point, away from Γ, VASP relaxed eight defect structures with PBEsol, and then, with r²SCAN, the best at each charge that the defect held. A relaxation stops, often at its first step in the second functional, once it is predicted to gain under 4 meV more in the first or 8 meV in the second, and that gain is counted. One that runs out of steps may have up to 50 meV left. The size correction (after Kumagai and Oba) uses a static permittivity of 27 to 30 by axis, from our DFT code's perturbation theory with r²SCAN. That functional gives this crystal a direct gap of only 0.39 eV, so the permittivity is a rough one, from a coarse k-mesh that avoids the points of high symmetry.", "This method can miss carriers that trap themselves on low-spin Co in its oxides, so it may miss one on Pt here, and a shallow level may in truth be deep.", "Only the nearest neighbours are listed, so longer bonds may be left out."], "caution": "The crystal's structure or ground state is in some doubt; see the notes after the results.", "structure": {"cell": {"a": 6.358, "b": 6.375, "c": 11.552}, "sites": [["Pt", "8c", 0.0114, 0.1188, 0.1064], ["Si", "8c", 0.1449, 0.7344, 0.5739], ["Sb", "8c", 0.1161, 0.0066, 0.3271]], "relaxed_in": "r²SCAN", "starting_structure": "a measured one from the Crystallography Open Database"}, "values": {"host_band_gap_eV": 0.38, "stable_charges": [0, -1], "transition_levels": [{"charges": "0/-1", "above_valence_band_eV": 0.0, "below_conduction_band_eV": 0.38, "kind": "shallow acceptor"}], "formation_energy_with_fermi_level_at_valence_band_top_eV": {"0": 0.41, "-1": 0.41}, "formation_energy_with_fermi_level_in_mid_gap_eV": 0.22, "growth_for_these_energies": {"favours_the_defect": "most", "chemical_potentials_from_elements_at_0_K_eV": {"Sn": 0.0, "Sb": -0.18}, "in_equilibrium_with": ["elemental Sn", "solid PtSi from the Materials Project"]}}, "ground_state": {"method": "r²SCAN", "program": "our DFT code", "energy_above_hull_meV_per_atom": 0, "magnetic_order": "none"}, "notes_on_the_results": {"notes": ["Aligned by the mean electrostatic potential, HSE06's valence-band top lies 0.17 eV below r²SCAN's, and its conduction-band bottom level with r²SCAN's, whose gap is 0.21 eV with the supercell's settings. These values leave out spin–orbit coupling, which widens the ground state's gap by 0.02 eV. Unless it is said below, a deep level stays put while those edges move, so its depth changes by that edge's shift.", "The level (0/−1) is shallow: no deeper state of its hole was found by a search that began in PBEsol, and a hydrogen-like model with a calculated band mass of 0.22 free-electron masses binds it by under 0.01 eV.", "At a charge of −1, it has 1 Si at 2.60 Å and 3 Pt at 2.74 Å, where Sb had 1 Si at 2.61 Å and 3 Pt at 2.72 Å.", "The remaining notes are on the crystal's structure and ground state.", "The ground state's band edges weren't searched for again with spin–orbit coupling, so its gap with that may be too wide.", "Without spin–orbit coupling, a narrow gap in r²SCAN of a compound of Sb, Te, Hg or Tl can be too wide as well as too narrow."]}, "run_times": {"this_property": ["Our DFT code, r²SCAN single point (24 atoms, 18 k-points): 10 s on 4 vCPUs (AMD EPYC).", "Our DFT code, HSE06 single point with band energies, 3 runs (24 atoms, 54 k-points): from 5.7 min (bands at 14 k-points) to 9.5 min (bands at 15 k-points) on 32 vCPUs (AMD EPYC), summing to 22 min.", "Our DFT code, r²SCAN single point with band energies (24 atoms, 75 k-points, bands at 4 k-points): 38 s on 4 vCPUs (AMD EPYC).", "Our DFT code, r²SCAN DFPT permittivity and Born charges with their ground state (24 atoms, 18 k-points): 25 min on 4 vCPUs (AMD EPYC).", "Our DFT code, r²SCAN DFPT Γ-point phonons with their ground state (24 atoms, 18 k-points): 31 min on 16 vCPUs (AMD EPYC).", "pydefect, finite-size charge corrections, 7 runs: 2 s each on 4 vCPUs (AMD EPYC), summing to 14 s.", "Its runs, timed or not, include those on the perfect crystal, and any on an element, but not those behind its hull of competing phases."]}}